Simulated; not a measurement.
{"formula": "NbRuRhIr", "space_group": "Pmmm", "property": "Bader charges", "method": {"name": "r²SCAN, with Bader's analysis of the density", "program": "our DFT code", "known_error": "In our tests on over 100 crystals, our DFT code's and VASP's mean charges of an element differed by 0.01 e in the median, and by about 0.3 e at most, in perchlorates, where our DFT code's match a calculation with all the electrons."}, "notes": ["A Bader charge is not an oxidation state: in a salt it's usually smaller, and in an alloy it also counts how the atoms share the space.", "Our own script averages the atoms' charges, and gives any maximum of the density on a bond between two like atoms of a non-metal or metalloid to those atoms.", "Electrons between the atoms, as in an electride, count as an atom's unless the density has a maximum there.", "The values leave out spin–orbit coupling."], "values": {"mean_charges_e": {"Nb": 1.51, "Ru": -0.23, "Rh": -0.46, "Ir": -0.83}, "mean_basin_volumes_Å3": {"Nb": 11.6, "Ru": 14.7, "Rh": 14.8, "Ir": 17.2}}, "structure": {"cell": {"a": 3.871, "b": 3.864, "c": 3.898}, "sites": [["Nb", "1a", 0, 0, 0], ["Ru", "1f", 0.5, 0.5, 0], ["Rh", "1g", 0, 0.5, 0.5], ["Ir", "1d", 0.5, 0, 0.5]], "relaxed_in": "r²SCAN", "starting_structure": "a calculated one from the Alexandria database"}, "ground_state": {"method": "r²SCAN", "program": "our DFT code", "energy_above_hull_meV_per_atom": 3, "magnetic_order": "none"}, "run_times": {"this_property": ["Our DFT code, r²SCAN single point with Bader charges (4 atoms, 3,456 k-points): 34 s on 4 vCPUs (AMD EPYC)."]}}